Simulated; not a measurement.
{"formula": "HgSb4S8", "space_group": "C2/c", "property": "band gap", "method": {"name": "HSE06, without phonons or spin–orbit coupling, but for the values that name the coupling", "program": "dft", "known_error": "In our tests on 150 semiconductors to which it gave 1 to 4 eV, HSE06 missed the measured gap by 0.3 eV on average, and was up to about 1 eV too narrow in ionic ones."}, "notes": ["HSE06's band edges were sought on its k-mesh, at points where the ground state's bands lie at or near their edges, and where its own levels pointed to a narrower gap. So a place that symmetry doesn't fix is usually taken from those bands, and is only rough.", "The change that spin–orbit coupling makes to the gap is from HSE06 made self-consistent with it.", "Coordinates of k are in the reciprocal axes of the conventional cell."], "values": {"band_gap_eV": 1.73, "gap_type": "indirect", "valence_top_at": "near k = (0.13, 0.22, 0.03)", "conduction_bottom_at": "near k = (0.42, 0, −0.36)", "least_direct_gap_eV": 1.85, "least_direct_gap_at": "near k = (0.15, 0, −0.15)", "band_gap_with_spin_orbit_eV": 1.7, "least_direct_gap_with_spin_orbit_eV": 1.81}, "measured": ["Measured: band gap 1.68 eV.", "Measured: band gap 1.68 eV (powder, diffuse reflectance absorption edge)."], "structure": {"cell": {"a": 21.714, "b": 3.926, "c": 30.305, "beta": 104.1}, "sites": [["Hg", "4a", 0, 0, 0], ["Hg", "4e", 0, 0.5022, 0.25], ["Sb", "8f", 0.0745, 0.0202, 0.8693], ["Sb", "8f", 0.0746, 0.4828, 0.1193], ["Sb", "8f", 0.2142, 0.4727, 0.0423], ["Sb", "8f", 0.2142, 0.0449, 0.7921], ["S", "8f", 0.0387, 0.0023, 0.672], ["S", "8f", 0.0387, 0.4982, 0.4221], ["S", "8f", 0.0924, -0.0022, 0.5596], ["S", "8f", 0.0923, 0.4999, 0.3096], ["S", "8f", 0.1822, 0.4846, 0.2286], ["S", "8f", 0.1823, 0.0059, 0.9787], ["S", "8f", 0.2225, 0.0103, 0.6486], ["S", "8f", 0.2224, 0.4933, 0.8986]], "relaxed_in": "r²SCAN+rVV10", "starting_structure": "a measured one from the Crystallography Open Database"}, "ground_state": {"method": "r²SCAN+rVV10", "program": "dft", "energy_above_hull_meV_per_atom": 0, "band_gap_eV": 1.3, "band_gap_with_spin_orbit_eV": 1.27, "magnetic_order": "none"}, "run_times": {"this_property": ["HSE06 single point with band energies (52 atoms, 12 k-points, bands at 3 k-points): 5.0 min on 32 vCPUs (AMD EPYC).", "HSE06+SOC single point with band energies (52 atoms, 12 k-points, bands at 3 k-points): 15 min on 32 vCPUs (AMD EPYC).", "Together these used 11 vCPU-hours."]}}